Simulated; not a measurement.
{"material": "amorphous Hf₄₈Si₃₅Al₁₇ oxide", "nominal_atomic_percent": {"Al": 5.83, "Hf": 16.47, "O": 65.69, "Si": 12.01}, "how_its_cells_were_made": "The learned potential PET-MAD-S 1.6 cooled 6 melts of about 100 atoms (starting temperature 4000 to 4400 K) at 88 to 98 K/ps, with its pressure corrected to DFT's, to 45% of their starting temperature, and then to 300 K in a few ps. VASP, in r²SCAN+rVV10 without spin, then relaxed each glass's atoms and volume at 0 K. Springs kept the hot anions from pairing. So fast a quench leaves more disorder than a real glass has, and the composition may really crystallise or unmix.", "cell": "Number 5 of 6. One cell's values scatter about the glass's.", "atoms_in_the_cell": {"Al": 6, "Hf": 17, "O": 67, "Si": 12}, "structure": {"method": "A learned potential's quench, last relaxed in r²SCAN+rVV10 by our DFT code.", "cubic_cell_side_angstrom": 10.737, "positions_angstrom": {"Al": [[1.54, 6.64, 6.0], [2.83, 7.68, 8.26], [7.7, 1.65, 7.8], [8.86, 3.37, 3.08], [10.4, 3.19, 8.82], [7.01, 6.68, 2.77]], "Hf": [[8.63, 10.52, 1.78], [10.43, 7.7, 8.08], [3.9, 9.7, 6.13], [4.4, 2.5, 0.23], [6.98, 9.65, 4.6], [4.39, 10.07, 2.82], [9.56, 7.67, 4.73], [4.55, 7.09, 4.53], [2.74, 4.64, 7.98], [0.86, 5.59, 2.83], [7.74, 8.18, 10.37], [5.62, 7.18, 7.69], [6.14, 3.95, 5.61], [3.1, 2.43, 3.5], [9.31, 5.37, 0.24], [6.37, 1.8, 3.09], [0.79, 3.77, 5.52]], "O": [[4.05, 3.77, 2.02], [7.8, 2.14, 9.46], [9.25, 1.85, 6.95], [0.15, 1.71, 9.56], [3.05, 6.11, 3.32], [9.31, 6.96, 9.67], [3.15, 8.1, 10.13], [0.23, 7.71, 3.16], [7.72, 6.66, 1.12], [7.53, 10.01, 0.21], [2.32, 0.48, 3.57], [6.61, 10.56, 2.66], [5.41, 5.78, 5.92], [1.69, 2.34, 0.93], [7.94, 4.26, 6.35], [8.1, 3.88, 0.7], [9.09, 4.42, 8.77], [0.31, 5.77, 4.86], [10.46, 0.48, 1.16], [5.21, 10.71, 4.61], [9.77, 2.91, 4.61], [0.32, 7.97, 6.14], [9.46, 8.73, 1.01], [4.26, 6.24, 0.85], [6.3, 2.04, 1.01], [4.86, 2.74, 4.42], [4.06, 3.39, 7.29], [9.21, 6.44, 6.98], [5.76, 7.63, 10.01], [3.08, 7.5, 6.12], [10.53, 0.48, 4.94], [3.93, 6.22, 8.41], [8.38, 8.93, 5.98], [6.24, 2.41, 7.12], [7.83, 0.95, 4.86], [0.09, 6.52, 1.04], [5.68, 8.4, 5.91], [2.05, 5.0, 1.29], [1.36, 8.78, 1.04], [2.05, 0.09, 10.49], [7.24, 8.34, 8.3], [1.6, 3.8, 3.59], [4.13, 0.77, 6.85], [1.44, 6.47, 7.93], [5.47, 5.72, 3.05], [5.71, 3.79, 10.21], [9.91, 4.56, 2.32], [4.26, 1.29, 2.13], [6.91, 5.75, 8.23], [2.36, 4.98, 6.0], [7.21, 3.58, 3.81], [3.57, 8.82, 4.09], [2.85, 3.74, 9.9], [0.25, 4.21, 10.3], [8.73, 9.27, 3.51], [1.31, 8.79, 8.91], [4.16, 8.82, 7.93], [6.11, 8.1, 3.43], [1.89, 2.06, 5.37], [4.61, 1.57, 9.26], [1.96, 10.15, 5.99], [0.83, 3.67, 7.58], [8.41, 1.76, 2.45], [8.24, 6.45, 3.98], [9.49, 9.45, 8.32], [7.23, 0.03, 7.44], [4.54, 8.91, 1.27]], "Si": [[4.04, 5.39, 2.2], [1.44, 0.5, 4.99], [7.07, 2.98, 10.61], [8.1, 9.45, 7.52], [8.29, 5.24, 7.59], [0.04, 8.05, 1.56], [9.29, 1.48, 5.35], [4.5, 7.7, 0.24], [4.72, 1.95, 7.69], [1.94, 9.22, 10.34], [1.67, 3.86, 0.27], [0.79, 1.11, 0.16]]}}, "density": {"method": "The volume that VASP's r²SCAN+rVV10 gave after the learned potential's quench.", "known_error": "It was 4% from the measured density (root mean square) in 45 oxide glasses and dense films.", "g_per_cm3": 6.18}, "thermal_conductivity": {"method": "Calculated by the harmonic theory of Allen and Feldman, in r²SCAN+rVV10 without spin, by our plane-wave PAW DFT code. That relaxed the cell's atoms again at its volume, to 0.003 eV/Å, and found its force constants by perturbation theory, at 500 eV and Γ. They were interpolated to 4×4×4 wavevectors, with the long-ranged forces of the Born charges. A mode's diffusivity sums its couplings to the others by the heat flux, and we gave that sum's delta function a Gaussian's standard deviation of 1.3 meV, which is four spacings of the lower half of the modes. The modes have Bose–Einstein statistics, and the structure is frozen at every temperature. Anharmonicity, the long free paths of sound waves, any electrons' heat and a film's interfaces are left out.", "known_error": "It usually reads low, and it failed its check on films. For about 55 bulk oxide glasses at room temperature, it gave a median 0.8 of the measured value, and 0.65 to 1.1 for eight in ten. About a quarter of those were measured as diffusivities, which we multiplied by our own heat capacities. For 19 oxide and nitride films the median was 0.8 too, but that range was 0.5 to 1.6, and it predicted the changes between one laboratory's films no better than assuming none. In–Zn and In–Ga–Zn oxides read 0.45 to 0.75, and no oxide of Hf or Zr could be checked. Other temperatures are nearly unchecked, and the cold values can be much lower still, as Si₃N₄'s was at 100 K.", "at_300_k_w_per_m_k": 0.717, "along_x_y_and_z_at_300_k_w_per_m_k": [0.698, 0.766, 0.687], "by_temperature_w_per_m_k": {"100 K": 0.338, "150 K": 0.473, "200 K": 0.579, "250 K": 0.658, "300 K": 0.717, "400 K": 0.795, "500 K": 0.841, "600 K": 0.869}}, "dielectric_response": {"method": "Perturbation theory in r²SCAN+rVV10 by our DFT code, on a shifted 2×2×2 mesh, with the ions' part from the harmonic modes at Γ. One soft mode can dominate that part in a cell.", "known_error": "These weren't themselves checked against measurements. In 356 oxide cells both constants were a median 2% above those of a method in VASP, whose static constant erred by about 25% against measured oxides. That one was 1.6 to 1.8 times too high for five of nine films with much La or Zr, and only 0.4 to 0.6 of the four highest measured constants, those of Nb₂O₅, SrTa₂O₆, LaLuO₃ and a bismuth borate.", "electronic_dielectric_constant": 3.39, "static_dielectric_constant": 11.9, "mean_born_charges_e": {"Al": 2.97, "Hf": 4.68, "O": -2.07, "Si": 3.46}}, "run_times": ["r²SCAN+rVV10 relaxation, perturbation theory with a field and Allen–Feldman sums in our DFT code (102 atoms): 617 s on 16 vCPUs (AMD EPYC)."]}